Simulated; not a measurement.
{"subject": "A step of wet etching: the Zr–O bond of Zr(OH)₂F–OZr(OH)₃, attacked in water by H₂O₂, keeping its O–O bond, with 3 further water molecules", "context": "The cluster is a free molecule that stands for one site of ZrO₂, with no lattice to hold it. A metal starts with at most four neighbours here, fewer than it has in many solids, and so may react far more easily than its film. Its levels include its uptake of water, which is taken to be fast, so they aren't like for like with a nonmetal's. It can take up only the case's own few waters, which it shares with any second metal, so it may still have too few. The etchant is met in peroxide baths. Clusters and etchants are crossed systematically, so this needn't be a workable etch, and one step's rate isn't a film's etch rate.", "cluster_smiles": "[OH][Zr]([OH])([OH])[O:2][Zr:1]([OH])([OH])[F]", "etchant_smiles": "[OH:3]O", "numbered_atoms": "1 is the centre, 2 leaves it, and 3 or an atom like it attacks. Protons on N, O, S and halogens are free to move, so the names are of the starting forms.", "total_charge": 0, "method": {"search": "A learned potential (OrbMol-v2), with a correction for the solvent that we fitted to DFT, searched at random for the complexes, intermediates and saddles, with protons passing directly or by way of the other molecules. It kept only paths on which the named etchant breaks the named bond, though a water may bind the centre too, and which leave the cluster's other bonds whole. So an attack by another of the molecules, on another bond or on a capping group may be faster. It also left out structures with a further bridge to a metal, which can be much lower. Most of that search ran on a quicker network that we taught to copy the potential, which then refined the lowest. A second search tried more of the waters on each metal, and other ways of sharing them and their protons, at the minima and saddles of the likelier paths, and a third did so again at those that then seemed to decide the barrier. DFT converged those that seemed clearly lower, and ωB97M-V chose among them. B3LYP-D4 binds each of a metal's ligands about 10 kJ/mol more weakly than ωB97M-V. That, and its liking for H₃O⁺, were then allowed for in choosing those forms, the paths and the side wells. All structures are closed shells, so no path by way of radicals, or of the solid's own electrons and holes, was searched.", "structures_and_vibrations": "B3LYP-D4 in PySCF, in a C-PCM continuum of water with SMD's radii (but at least 2 Å for metals), then converged the lowest candidates, followed each saddle downhill to both its ends by relaxations in short steps, and gave the vibrations, by differences of its forces. Its basis is def2-SVP on H to F, and def2-TZVP on heavier atoms without the main groups' f functions, with diffuse functions on N, chalcogens and halogens. Every structure, vibration and energy here is from DFT or beyond. ", "energies": "Final energies are single points by PySCF, in the def2-TZVPD basis with density fitting, in SMD's continuum of water at 25 °C, with SMD18's radii for Br and I and at least 2 Å for each metal. Elements past Kr have def2's scalar-relativistic core potentials, and there is no other relativity, no spin–orbit coupling and no counterpoise correction. The second continuum is C-PCM, with 1.2 times the van der Waals radii (1.32 Å for H, and at least 2.4 Å for metals) and no surface tensions. The values in a vacuum are on the same structures. There most ions with two or more negative charges don't bind their last electrons, which only the basis holds in. CCSD(T) is a composite estimate of its basis limit in a vacuum, with ωB97M-V's solvation energy added: Hartree–Fock in quadruple zeta, MP2's correlation extrapolated from triple and quadruple zeta (both by PySCF), and Psi4's DLPNO-CCSD(T) less its local MP2 in triple zeta, with its normal cut-offs, but for a tight one on pairs and looser ones on triples. The bases are jun-cc-pV(n+d)Z for H, B to F and Al to Cl, cc-pwCVnZ for the d block, and aug-cc-pwCVnZ less its highest diffuse shell for the heavier p block, with core potentials from Cu on. The d block's outer cores and the heavier p block's d shells are correlated, and other cores are frozen. On 14 small reactions of ours, the local approximation was 0.014 eV (0.6% of their mean size) from canonical CCSD(T) on average, and at most 0.04 eV (3%), and bound every complex a little too weakly.", "charges_and_bond_orders": "Charges, Wiberg's bond orders (both in intrinsic atomic orbitals) and frontier levels are ωB97M-V's in SMD. Atoms are numbered by their lines in that point's own structure, and angles are in degrees.", "free_energies": "A free energy adds to each method's energy the zero-point and thermal terms of a rigid rotor and harmonic oscillator, with Grimme's free-rotor entropy for soft modes, at 1 mol/L. Each state is the lowest arrangement that was found for it, with no symmetry number or entropy of conformers, so values are for one bond. Changes of conformer and of hydrogen bonds, the moves of protons away from an intermediate's centre or within the reactants' and products' complexes, and a metal's uptake of water are all taken to be fast.", "barriers_and_rates": "The barrier is the largest rise in free energy along the path, from the separate reactants, their complex, or any intermediate that is reached before that rise's top. B3LYP-D4, with estimated thermal terms, judges which minima off the path are so reached. But where such a minimum seemed deep enough to raise the barrier, and its way in lay within about 30 kJ/mol of that top, ωB97M-V at 25 °C settles it for all methods. Every method's barrier is along the path that is lowest by ωB97M-V, which needn't be its own lowest. Rates are Eyring's, with no tunnelling or recrossing. The continuum is that of pure water at 25 °C at every temperature, which is a rough stand-in for a hot or concentrated bath, and its own entropy is counted in the energy. Bringing molecules together costs a gas's entropy here, so a barrier from the separate reactants probably grows too fast with temperature, by roughly 15 kJ/mol in 100 K, and these rates give no reliable activation energy."}, "known_errors": "These calculations missed their check against measurements, in every method. On 31 measured rates of molecules in water, ωB97M-V's barriers are 13 kJ/mol (17%) off on average, which is over a hundredfold in rate. It orders 49 of 53 clearly different pairs of molecules' rates rightly, but its differences are about as far off as the measured ones are large. Against 19 etch rates of Si, Ge and their compounds, each taken as one site's barrier, it's 27 kJ/mol (30%) off, and orders only 16 of 21 clear pairs rightly, so it doesn't predict selectivities. Its 22 activation energies are 30 kJ/mol (51%) too low on average. No molecule tested an oxidation, fluoride's attack on Si, or any bond of Si or Ge but Si–O, and nothing tested HfO₂, ZrO₂, a low-k film or any III–V compound but AlN. For metals, ωB97M-V's barriers are 15 kJ/mol (29%) too low on average for eight exchanges on dissolved Al and Ga. Against nine etch rates of metals' oxides they are 44 (54%) too low, and order only 8 of 14 clear pairs rightly. In our own tests, three new searches in place of the one, with an earlier and less thorough way of following them up, moved 102 barriers by 4 kJ/mol (6%) on average, 13 of them by over 10, and by at most 26. Converging and vibrating the structures again in a triple-zeta basis on every atom moved 21 smaller cases' barriers by 1.2 kJ/mol (1.4%) on average, and by at most 4. The forces leave out the grid's response. Adding it, on a finer grid, moved 34 structures' free energies by 0.3 kJ/mol on average (0.4% of a typical barrier), and by at most 3.", "separate_reactants": {"about": "The zero of every level is the cluster alone at 1 mol/L, and the etchant together with its waters at 1 mol/L, each in the continuum. Its metal has taken up no more water there, so the other levels include any that it then binds.", "cluster": {"centre": "Zr6", "centre's_charge": 1.89, "centre's_neighbours": [{"atoms": "Zr6–O5", "group": "O(Zr), which leaves", "length_ang": 1.962, "bond_order": 0.92, "charge": -0.83, "hydrogen_bonds_accepted": 0}, {"atoms": "Zr6–O7", "group": "OH", "length_ang": 1.972, "bond_order": 0.91, "charge": -0.87, "hydrogen_bonds_accepted": 0, "angle_from_the_leaving_atom": 101}, {"atoms": "Zr6–O8", "group": "OH", "length_ang": 1.987, "bond_order": 0.87, "charge": -0.87, "hydrogen_bonds_accepted": 0, "angle_from_the_leaving_atom": 110}, {"atoms": "Zr6–F9", "group": "F", "length_ang": 1.979, "bond_order": 0.69, "charge": -0.58, "hydrogen_bonds_accepted": 0, "angle_from_the_leaving_atom": 112}], "highest_filled_eV": -11.0, "lowest_empty_eV": 0.505, "imaginary_modes_counted_as_real_per_cm": ["44i"]}, "etchant_with_its_waters": {"molecules": "H₂O₂ + 3 H₂O", "highest_filled_eV": -10.452}}, "mechanism": "binding first: the metal takes a new group, beside its waters or in place of one, and the bond breaks afterwards", "lowest_path_found": [{"point": "the reactants' complex", "molecules": "Zr₂H₁₁O₉F + H₂O₂", "free_energy_at_25_C_kJ_per_mol": {"ωB97M-V": -74.7, "PBE0-D3(BJ)": -54.8, "r²SCAN-D4": -71.1, "LC-ωPBE-D3(BJ)": -72.7, "ωB97M-V in C-PCM": -105.4}, "energy_without_thermal_terms_by_ωB97M-V_kJ_per_mol": -142.9, "centre": "Zr6", "centre's_charge": 1.88, "centre's_neighbours": [{"atoms": "Zr6–O5", "group": "OH(Zr), which leaves", "length_ang": 2.172, "bond_order": 0.46, "charge": -0.83, "hydrogen_bonds_accepted": 0}, {"atoms": "Zr6–O7", "group": "OH", "length_ang": 1.979, "bond_order": 0.91, "charge": -0.85, "hydrogen_bonds_accepted": 0, "angle_from_the_leaving_atom": 93}, {"atoms": "Zr6–F9", "group": "F", "length_ang": 2.002, "bond_order": 0.67, "charge": -0.59, "hydrogen_bonds_accepted": 0, "angle_from_the_leaving_atom": 168}, {"atoms": "Zr6–O12", "group": "OH", "length_ang": 2.037, "bond_order": 0.72, "charge": -0.84, "hydrogen_bonds_accepted": 1, "angle_from_the_leaving_atom": 84}, {"atoms": "Zr6–O13", "group": "OH", "length_ang": 2.068, "bond_order": 0.65, "charge": -0.82, "hydrogen_bonds_accepted": 2, "angle_from_the_leaving_atom": 84}]}, {"point": "saddle 1", "what": "Between the two ends of its descents, Zr6–O10 forms.", "unstable_mode_per_cm": "110i", "that_mode_mostly_changes": ["Zr6–O10"], "free_energy_at_25_C_kJ_per_mol": {"ωB97M-V": -56.2, "PBE0-D3(BJ)": -35.6, "r²SCAN-D4": -59.0, "LC-ωPBE-D3(BJ)": -49.1, "ωB97M-V in C-PCM": -97.2}, "energy_without_thermal_terms_by_ωB97M-V_kJ_per_mol": -135.0, "centre": "Zr6", "centre's_charge": 1.79, "centre's_neighbours": [{"atoms": "Zr6–O5", "group": "O(Zr), which leaves", "length_ang": 1.972, "bond_order": 0.89, "charge": -0.82, "hydrogen_bonds_accepted": 0}, {"atoms": "Zr6–O7", "group": "OH", "length_ang": 1.984, "bond_order": 0.9, "charge": -0.84, "hydrogen_bonds_accepted": 0, "angle_from_the_leaving_atom": 110}, {"atoms": "Zr6–F9", "group": "F", "length_ang": 2.01, "bond_order": 0.63, "charge": -0.61, "hydrogen_bonds_accepted": 0, "angle_from_the_leaving_atom": 141}, {"atoms": "Zr6–O10", "group": "OH(O)", "length_ang": 3.135, "bond_order": 0.07, "charge": -0.45, "hydrogen_bonds_accepted": 0, "angle_from_the_leaving_atom": 76}, {"atoms": "Zr6–O12", "group": "OH₂", "length_ang": 2.294, "bond_order": 0.33, "charge": -0.73, "hydrogen_bonds_accepted": 0, "angle_from_the_leaving_atom": 82}, {"atoms": "Zr6–O13", "group": "OH", "length_ang": 2.057, "bond_order": 0.7, "charge": -0.86, "hydrogen_bonds_accepted": 1, "angle_from_the_leaving_atom": 92}]}, {"point": "intermediate 1", "what": "an intermediate with the bond whole, and a new group other than water on the metal", "molecules": "Zr₂H₁₃O₁₁F", "free_energy_at_25_C_kJ_per_mol": {"ωB97M-V": -83.8, "PBE0-D3(BJ)": -58.2, "r²SCAN-D4": -85.0, "LC-ωPBE-D3(BJ)": -76.2, "ωB97M-V in C-PCM": -127.2}, "energy_without_thermal_terms_by_ωB97M-V_kJ_per_mol": -154.7, "centre": "Zr6", "centre's_charge": 1.74, "centre's_neighbours": [{"atoms": "Zr6–O5", "group": "O(Zr), which leaves", "length_ang": 1.957, "bond_order": 0.97, "charge": -0.8, "hydrogen_bonds_accepted": 0}, {"atoms": "Zr6–O7", "group": "OH", "length_ang": 1.994, "bond_order": 0.88, "charge": -0.85, "hydrogen_bonds_accepted": 0, "angle_from_the_leaving_atom": 103}, {"atoms": "Zr6–F9", "group": "F", "length_ang": 2.014, "bond_order": 0.63, "charge": -0.61, "hydrogen_bonds_accepted": 0, "angle_from_the_leaving_atom": 99}, {"atoms": "Zr6–O10", "group": "OH(O)", "length_ang": 2.39, "bond_order": 0.26, "charge": -0.41, "hydrogen_bonds_accepted": 0, "angle_from_the_leaving_atom": 88}, {"atoms": "Zr6–O12", "group": "OH₂", "length_ang": 2.375, "bond_order": 0.25, "charge": -0.71, "hydrogen_bonds_accepted": 0, "angle_from_the_leaving_atom": 167}, {"atoms": "Zr6–O13", "group": "OH", "length_ang": 2.113, "bond_order": 0.56, "charge": -0.85, "hydrogen_bonds_accepted": 2, "angle_from_the_leaving_atom": 96}], "imaginary_modes_counted_as_real_per_cm": ["67i"]}, {"point": "saddle 2", "what": "Between the two ends of its descents, H20 moves from O10 to O3.", "unstable_mode_per_cm": "598i", "that_mode_mostly_changes": ["O10–H20", "O3–H20"], "free_energy_at_25_C_kJ_per_mol": {"ωB97M-V": -69.8, "PBE0-D3(BJ)": -45.8, "r²SCAN-D4": -76.3, "LC-ωPBE-D3(BJ)": -62.6, "ωB97M-V in C-PCM": -114.9}, "energy_without_thermal_terms_by_ωB97M-V_kJ_per_mol": -141.0, "centre": "Zr6", "centre's_charge": 1.73, "centre's_neighbours": [{"atoms": "Zr6–O5", "group": "O(Zr), which leaves", "length_ang": 2.026, "bond_order": 0.76, "charge": -0.83, "hydrogen_bonds_accepted": 0}, {"atoms": "Zr6–O7", "group": "OH", "length_ang": 2.052, "bond_order": 0.72, "charge": -0.86, "hydrogen_bonds_accepted": 1, "angle_from_the_leaving_atom": 96}, {"atoms": "Zr6–F9", "group": "F", "length_ang": 1.999, "bond_order": 0.67, "charge": -0.59, "hydrogen_bonds_accepted": 0, "angle_from_the_leaving_atom": 98}, {"atoms": "Zr6–O10", "group": "O(O)", "length_ang": 2.353, "bond_order": 0.3, "charge": -0.48, "hydrogen_bonds_accepted": 1, "angle_from_the_leaving_atom": 83}, {"atoms": "Zr6–O12", "group": "OH", "length_ang": 2.025, "bond_order": 0.79, "charge": -0.89, "hydrogen_bonds_accepted": 0, "angle_from_the_leaving_atom": 155}, {"atoms": "Zr6–O13", "group": "OH₂", "length_ang": 2.313, "bond_order": 0.32, "charge": -0.72, "hydrogen_bonds_accepted": 0, "angle_from_the_leaving_atom": 78}], "other_changing_bonds": [{"atoms": "O3–H20", "length_ang": 1.2, "bond_order": 0.43}, {"atoms": "O10–H20", "length_ang": 1.215, "bond_order": 0.41}]}, {"point": "intermediate 2", "what": "an intermediate with the bond whole, and a new group other than water on the metal", "molecules": "Zr₂H₁₃O₁₁F", "free_energy_at_25_C_kJ_per_mol": {"ωB97M-V": -96.1, "PBE0-D3(BJ)": -66.2, "r²SCAN-D4": -99.4, "LC-ωPBE-D3(BJ)": -85.2, "ωB97M-V in C-PCM": -141.6}, "energy_without_thermal_terms_by_ωB97M-V_kJ_per_mol": -173.5, "centre": "Zr6", "centre's_charge": 1.7, "centre's_neighbours": [{"atoms": "Zr6–O5", "group": "O(Zr), which leaves", "length_ang": 1.978, "bond_order": 0.91, "charge": -0.82, "hydrogen_bonds_accepted": 0}, {"atoms": "Zr6–O7", "group": "OH₂", "length_ang": 2.368, "bond_order": 0.26, "charge": -0.71, "hydrogen_bonds_accepted": 0, "angle_from_the_leaving_atom": 176}, {"atoms": "Zr6–O8", "group": "OH", "length_ang": 2.096, "bond_order": 0.63, "charge": -0.87, "hydrogen_bonds_accepted": 1, "angle_from_the_leaving_atom": 94}, {"atoms": "Zr6–F9", "group": "F", "length_ang": 2.022, "bond_order": 0.62, "charge": -0.61, "hydrogen_bonds_accepted": 0, "angle_from_the_leaving_atom": 102}, {"atoms": "Zr6–O10", "group": "OH(O)", "length_ang": 2.258, "bond_order": 0.32, "charge": -0.43, "hydrogen_bonds_accepted": 0, "angle_from_the_leaving_atom": 94}, {"atoms": "Zr6–O11", "group": "O(O)", "length_ang": 2.097, "bond_order": 0.59, "charge": -0.54, "hydrogen_bonds_accepted": 0, "angle_from_the_leaving_atom": 96}, {"atoms": "Zr6–O13", "group": "OH₂", "length_ang": 2.336, "bond_order": 0.29, "charge": -0.7, "hydrogen_bonds_accepted": 0, "angle_from_the_leaving_atom": 92}]}, {"point": "saddle 3", "what": "Between the two ends of its descents, Zr6–O10 goes from 2.26 to 2.12 Å and H21 moves from O10 to O1.", "unstable_mode_per_cm": "647i", "that_mode_mostly_changes": ["O1–H21", "O10–H21"], "free_energy_at_25_C_kJ_per_mol": {"ωB97M-V": -98.7, "PBE0-D3(BJ)": -71.7, "r²SCAN-D4": -107.1, "LC-ωPBE-D3(BJ)": -90.1, "ωB97M-V in C-PCM": -142.7}, "energy_without_thermal_terms_by_ωB97M-V_kJ_per_mol": -169.0, "note": "By ωB97M-V, with the thermal terms, it lies under a neighbouring minimum, and so is no barrier from that side.", "centre": "Zr6", "centre's_charge": 1.69, "centre's_neighbours": [{"atoms": "Zr6–O5", "group": "O(Zr), which leaves", "length_ang": 1.993, "bond_order": 0.87, "charge": -0.82, "hydrogen_bonds_accepted": 0}, {"atoms": "Zr6–O7", "group": "OH₂", "length_ang": 2.369, "bond_order": 0.26, "charge": -0.71, "hydrogen_bonds_accepted": 0, "angle_from_the_leaving_atom": 177}, {"atoms": "Zr6–O8", "group": "OH", "length_ang": 2.11, "bond_order": 0.6, "charge": -0.88, "hydrogen_bonds_accepted": 1, "angle_from_the_leaving_atom": 93}, {"atoms": "Zr6–F9", "group": "F", "length_ang": 2.033, "bond_order": 0.6, "charge": -0.62, "hydrogen_bonds_accepted": 0, "angle_from_the_leaving_atom": 102}, {"atoms": "Zr6–O10", "group": "OH(O)", "length_ang": 2.197, "bond_order": 0.4, "charge": -0.47, "hydrogen_bonds_accepted": 0, "angle_from_the_leaving_atom": 94}, {"atoms": "Zr6–O11", "group": "O(O)", "length_ang": 2.086, "bond_order": 0.61, "charge": -0.56, "hydrogen_bonds_accepted": 0, "angle_from_the_leaving_atom": 96}, {"atoms": "Zr6–O13", "group": "OH₂", "length_ang": 2.336, "bond_order": 0.29, "charge": -0.7, "hydrogen_bonds_accepted": 0, "angle_from_the_leaving_atom": 91}], "other_changing_bonds": [{"atoms": "O1–H21", "length_ang": 1.231, "bond_order": 0.4}, {"atoms": "O10–H21", "length_ang": 1.19, "bond_order": 0.44}]}, {"point": "intermediate 3", "what": "an intermediate with the bond whole, and a new group other than water on the metal", "molecules": "Zr₂H₁₃O₁₁F", "free_energy_at_25_C_kJ_per_mol": {"ωB97M-V": -100.1, "PBE0-D3(BJ)": -71.9, "r²SCAN-D4": -104.9, "LC-ωPBE-D3(BJ)": -89.1, "ωB97M-V in C-PCM": -139.5}, "energy_without_thermal_terms_by_ωB97M-V_kJ_per_mol": -175.6, "centre": "Zr6", "centre's_charge": 1.69, "centre's_neighbours": [{"atoms": "Zr6–O5", "group": "O(Zr), which leaves", "length_ang": 1.971, "bond_order": 0.93, "charge": -0.81, "hydrogen_bonds_accepted": 0}, {"atoms": "Zr6–O7", "group": "OH₂", "length_ang": 2.361, "bond_order": 0.26, "charge": -0.71, "hydrogen_bonds_accepted": 0, "angle_from_the_leaving_atom": 166}, {"atoms": "Zr6–O8", "group": "OH₂", "length_ang": 2.337, "bond_order": 0.3, "charge": -0.7, "hydrogen_bonds_accepted": 0, "angle_from_the_leaving_atom": 94}, {"atoms": "Zr6–F9", "group": "F", "length_ang": 2.034, "bond_order": 0.6, "charge": -0.62, "hydrogen_bonds_accepted": 0, "angle_from_the_leaving_atom": 100}, {"atoms": "Zr6–O10", "group": "O(O)", "length_ang": 2.055, "bond_order": 0.67, "charge": -0.56, "hydrogen_bonds_accepted": 0, "angle_from_the_leaving_atom": 101}, {"atoms": "Zr6–O11", "group": "O(O)", "length_ang": 2.081, "bond_order": 0.58, "charge": -0.54, "hydrogen_bonds_accepted": 1, "angle_from_the_leaving_atom": 99}, {"atoms": "Zr6–O12", "group": "OH₂", "length_ang": 2.296, "bond_order": 0.31, "charge": -0.74, "hydrogen_bonds_accepted": 0, "angle_from_the_leaving_atom": 87}]}, {"point": "saddle 4", "what": "Between the two ends of its descents, H22 moves from O13 to O5 and H27 moves from O7 to O13.", "unstable_mode_per_cm": "356i", "that_mode_mostly_changes": ["O13–H22", "O5–H22"], "free_energy_at_25_C_kJ_per_mol": {"ωB97M-V": -57.9, "PBE0-D3(BJ)": -49.1, "r²SCAN-D4": -79.9, "LC-ωPBE-D3(BJ)": -56.7, "ωB97M-V in C-PCM": -91.1}, "energy_without_thermal_terms_by_ωB97M-V_kJ_per_mol": -133.7, "centre": "Zr6", "centre's_charge": 1.81, "centre's_neighbours": [{"atoms": "Zr6–O5", "group": "OH(Zr), which leaves", "length_ang": 2.058, "bond_order": 0.66, "charge": -0.84, "hydrogen_bonds_accepted": 0}, {"atoms": "Zr6–O7", "group": "OH₂", "length_ang": 2.251, "bond_order": 0.37, "charge": -0.73, "hydrogen_bonds_accepted": 0, "angle_from_the_leaving_atom": 82}, {"atoms": "Zr6–O8", "group": "OH₂", "length_ang": 2.247, "bond_order": 0.37, "charge": -0.72, "hydrogen_bonds_accepted": 0, "angle_from_the_leaving_atom": 82}, {"atoms": "Zr6–F9", "group": "F", "length_ang": 1.99, "bond_order": 0.68, "charge": -0.58, "hydrogen_bonds_accepted": 0, "angle_from_the_leaving_atom": 137}, {"atoms": "Zr6–O10", "group": "O(O)", "length_ang": 2.021, "bond_order": 0.72, "charge": -0.53, "hydrogen_bonds_accepted": 0, "angle_from_the_leaving_atom": 108}, {"atoms": "Zr6–O11", "group": "O(O)", "length_ang": 2.04, "bond_order": 0.67, "charge": -0.51, "hydrogen_bonds_accepted": 1, "angle_from_the_leaving_atom": 105}], "other_changing_bonds": [{"atoms": "O5–H22", "length_ang": 1.111, "bond_order": 0.52}, {"atoms": "O7–H27", "length_ang": 1.037, "bond_order": 0.63}, {"atoms": "O13–H22", "length_ang": 1.343, "bond_order": 0.31}, {"atoms": "O13–H27", "length_ang": 1.525, "bond_order": 0.2}]}, {"point": "intermediate 4", "what": "an intermediate with the bond whole, and a new group other than water on the metal", "molecules": "Zr₂H₁₃O₁₁F", "free_energy_at_25_C_kJ_per_mol": {"ωB97M-V": -115.3, "PBE0-D3(BJ)": -86.4, "r²SCAN-D4": -117.2, "LC-ωPBE-D3(BJ)": -107.9, "ωB97M-V in C-PCM": -154.9}, "energy_without_thermal_terms_by_ωB97M-V_kJ_per_mol": -185.0, "centre": "Zr6", "centre's_charge": 1.73, "centre's_neighbours": [{"atoms": "Zr6–O5", "group": "OH(Zr), which leaves", "length_ang": 2.157, "bond_order": 0.48, "charge": -0.82, "hydrogen_bonds_accepted": 0}, {"atoms": "Zr6–O7", "group": "OH₂", "length_ang": 2.342, "bond_order": 0.29, "charge": -0.7, "hydrogen_bonds_accepted": 0, "angle_from_the_leaving_atom": 83}, {"atoms": "Zr6–O8", "group": "OH", "length_ang": 2.098, "bond_order": 0.61, "charge": -0.86, "hydrogen_bonds_accepted": 1, "angle_from_the_leaving_atom": 90}, {"atoms": "Zr6–F9", "group": "F", "length_ang": 2.004, "bond_order": 0.66, "charge": -0.59, "hydrogen_bonds_accepted": 0, "angle_from_the_leaving_atom": 158}, {"atoms": "Zr6–O10", "group": "O(O)", "length_ang": 2.05, "bond_order": 0.68, "charge": -0.55, "hydrogen_bonds_accepted": 0, "angle_from_the_leaving_atom": 95}, {"atoms": "Zr6–O11", "group": "O(O)", "length_ang": 2.062, "bond_order": 0.63, "charge": -0.51, "hydrogen_bonds_accepted": 1, "angle_from_the_leaving_atom": 97}, {"atoms": "Zr6–O13", "group": "OH₂", "length_ang": 2.372, "bond_order": 0.27, "charge": -0.71, "hydrogen_bonds_accepted": 0, "angle_from_the_leaving_atom": 79}], "imaginary_modes_counted_as_real_per_cm": ["78i"]}, {"point": "saddle 5", "what": "Between the two ends of its descents, Zr6–O5 breaks.", "unstable_mode_per_cm": "74i", "that_mode_mostly_changes": ["O5–Zr6"], "free_energy_at_25_C_kJ_per_mol": {"ωB97M-V": -58.1, "PBE0-D3(BJ)": -39.9, "r²SCAN-D4": -69.3, "LC-ωPBE-D3(BJ)": -52.1, "ωB97M-V in C-PCM": -93.3}, "energy_without_thermal_terms_by_ωB97M-V_kJ_per_mol": -134.2, "centre": "Zr6", "centre's_charge": 1.78, "centre's_neighbours": [{"atoms": "Zr6–O5", "group": "OH(Zr), which leaves", "length_ang": 3.253, "bond_order": 0.05, "charge": -0.82, "hydrogen_bonds_accepted": 1}, {"atoms": "Zr6–O7", "group": "OH₂", "length_ang": 2.239, "bond_order": 0.37, "charge": -0.73, "hydrogen_bonds_accepted": 0, "angle_from_the_leaving_atom": 88}, {"atoms": "Zr6–O8", "group": "OH₂", "length_ang": 2.27, "bond_order": 0.34, "charge": -0.73, "hydrogen_bonds_accepted": 0, "angle_from_the_leaving_atom": 52}, {"atoms": "Zr6–F9", "group": "F", "length_ang": 2.001, "bond_order": 0.64, "charge": -0.6, "hydrogen_bonds_accepted": 0, "angle_from_the_leaving_atom": 65}, {"atoms": "Zr6–O10", "group": "O(O)", "length_ang": 2.012, "bond_order": 0.77, "charge": -0.52, "hydrogen_bonds_accepted": 0, "angle_from_the_leaving_atom": 172}, {"atoms": "Zr6–O11", "group": "O(O)", "length_ang": 2.022, "bond_order": 0.74, "charge": -0.53, "hydrogen_bonds_accepted": 0, "angle_from_the_leaving_atom": 140}, {"atoms": "Zr6–O12", "group": "OH", "length_ang": 2.066, "bond_order": 0.66, "charge": -0.86, "hydrogen_bonds_accepted": 1, "angle_from_the_leaving_atom": 79}]}, {"point": "the products' complex", "molecules": "ZrH₉O₆⁺ + ZrH₄O₅F⁻", "free_energy_at_25_C_kJ_per_mol": {"ωB97M-V": -80.1, "PBE0-D3(BJ)": -62.6, "r²SCAN-D4": -91.5, "LC-ωPBE-D3(BJ)": -75.8, "ωB97M-V in C-PCM": -114.7}, "energy_without_thermal_terms_by_ωB97M-V_kJ_per_mol": -146.2, "centre": "Zr6", "centre's_charge": 1.79, "centre's_neighbours": [{"atoms": "Zr6–O5", "group": "OH₂(Zr), which leaves", "length_ang": 3.918, "bond_order": 0, "charge": -0.73, "hydrogen_bonds_accepted": 0}, {"atoms": "Zr6–O7", "group": "OH", "length_ang": 2.052, "bond_order": 0.69, "charge": -0.85, "hydrogen_bonds_accepted": 1}, {"atoms": "Zr6–O8", "group": "OH₂", "length_ang": 2.332, "bond_order": 0.29, "charge": -0.7, "hydrogen_bonds_accepted": 0}, {"atoms": "Zr6–F9", "group": "F", "length_ang": 1.999, "bond_order": 0.66, "charge": -0.59, "hydrogen_bonds_accepted": 0}, {"atoms": "Zr6–O10", "group": "O(O)", "length_ang": 2.059, "bond_order": 0.62, "charge": -0.51, "hydrogen_bonds_accepted": 1}, {"atoms": "Zr6–O11", "group": "O(O)", "length_ang": 2.043, "bond_order": 0.68, "charge": -0.56, "hydrogen_bonds_accepted": 0}, {"atoms": "Zr6–O13", "group": "OH", "length_ang": 2.102, "bond_order": 0.6, "charge": -0.86, "hydrogen_bonds_accepted": 1}]}], "barrier": {"at_25_C_kJ_per_mol": {"ωB97M-V": 57.2, "PBE0-D3(BJ)": 46.6, "r²SCAN-D4": 47.8, "LC-ωPBE-D3(BJ)": 55.8, "ωB97M-V in C-PCM": 61.6}, "range_over_the_methods_kJ_per_mol": 15.0, "that_range_as_percent_of_ωB97M-V's_barrier": 26, "by_ωB97M-V_it_runs": "from intermediate 4 to saddle 5", "its_parts_by_ωB97M-V_kJ_per_mol": {"energy_in_a_vacuum": 48.3, "the_continuum": 2.5, "zero_point_energy": 1.9, "thermal_enthalpy": -5.4, "minus_T_times_entropy": 9.9}, "the_same_rise_by_the_structures'_B3LYP-D4_kJ_per_mol": 41.6}, "rates": [{"celsius": 25, "barrier_by_ωB97M-V_kJ_per_mol": 57.2, "log10_of_the_rate_per_second_with_1_mol_per_L_of_etchant": {"ωB97M-V": 2.8, "PBE0-D3(BJ)": 4.6, "r²SCAN-D4": 4.4, "LC-ωPBE-D3(BJ)": 3.0, "ωB97M-V in C-PCM": 2.0}}, {"celsius": 80, "barrier_by_ωB97M-V_kJ_per_mol": 58.9, "log10_of_the_rate_per_second_with_1_mol_per_L_of_etchant": {"ωB97M-V": 4.2, "PBE0-D3(BJ)": 5.7, "r²SCAN-D4": 5.5, "LC-ωPBE-D3(BJ)": 4.4, "ωB97M-V in C-PCM": 3.5}}], "other_minima": [{"point": "intermediate 5", "what": "an intermediate with the bond whole, and a new group other than water on the metal", "molecules": "Zr₂H₁₁O₁₀F + H₂O", "free_energy_at_25_C_kJ_per_mol": {"ωB97M-V": -94.4, "PBE0-D3(BJ)": -73.0, "r²SCAN-D4": -98.8, "LC-ωPBE-D3(BJ)": -89.8, "ωB97M-V in C-PCM": -136.6}, "energy_without_thermal_terms_by_ωB97M-V_kJ_per_mol": -167.5, "centre": "Zr6", "centre's_charge": 1.8, "centre's_neighbours": [{"atoms": "Zr6–O5", "group": "OH(Zr), which leaves", "length_ang": 2.175, "bond_order": 0.46, "charge": -0.83, "hydrogen_bonds_accepted": 0}, {"atoms": "Zr6–O7", "group": "OH", "length_ang": 1.994, "bond_order": 0.88, "charge": -0.85, "hydrogen_bonds_accepted": 0, "angle_from_the_leaving_atom": 87}, {"atoms": "Zr6–O8", "group": "OH", "length_ang": 2.102, "bond_order": 0.57, "charge": -0.84, "hydrogen_bonds_accepted": 2, "angle_from_the_leaving_atom": 82}, {"atoms": "Zr6–F9", "group": "F", "length_ang": 2.002, "bond_order": 0.67, "charge": -0.59, "hydrogen_bonds_accepted": 0, "angle_from_the_leaving_atom": 171}, {"atoms": "Zr6–O10", "group": "OH(O)", "length_ang": 2.265, "bond_order": 0.3, "charge": -0.42, "hydrogen_bonds_accepted": 0, "angle_from_the_leaving_atom": 84}, {"atoms": "Zr6–O11", "group": "O(O)", "length_ang": 2.072, "bond_order": 0.63, "charge": -0.53, "hydrogen_bonds_accepted": 0, "angle_from_the_leaving_atom": 92}]}], "ways_into_side_wells": [{"from": "the reactants' complex", "to": "an intermediate with the bond whole, and a new group other than water on the metal", "point": "saddle 6", "what": "Between the two ends of its descents, Zr6–O10 forms.", "unstable_mode_per_cm": "107i", "that_mode_mostly_changes": ["Zr6–O10"], "free_energy_at_25_C_kJ_per_mol": {"ωB97M-V": -56.9, "PBE0-D3(BJ)": -32.1, "r²SCAN-D4": -55.5, "LC-ωPBE-D3(BJ)": -50.5, "ωB97M-V in C-PCM": -92.5}, "energy_without_thermal_terms_by_ωB97M-V_kJ_per_mol": -136.8, "centre": "Zr6", "centre's_charge": 1.83, "centre's_neighbours": [{"atoms": "Zr6–O5", "group": "OH(Zr), which leaves", "length_ang": 2.132, "bond_order": 0.52, "charge": -0.82, "hydrogen_bonds_accepted": 0}, {"atoms": "Zr6–O7", "group": "OH", "length_ang": 1.991, "bond_order": 0.9, "charge": -0.84, "hydrogen_bonds_accepted": 0, "angle_from_the_leaving_atom": 120}, {"atoms": "Zr6–F9", "group": "F", "length_ang": 2.01, "bond_order": 0.65, "charge": -0.59, "hydrogen_bonds_accepted": 0, "angle_from_the_leaving_atom": 87}, {"atoms": "Zr6–O10", "group": "OH(O)", "length_ang": 3.047, "bond_order": 0.08, "charge": -0.43, "hydrogen_bonds_accepted": 0, "angle_from_the_leaving_atom": 70}, {"atoms": "Zr6–O13", "group": "OH", "length_ang": 2.029, "bond_order": 0.75, "charge": -0.85, "hydrogen_bonds_accepted": 1, "angle_from_the_leaving_atom": 129}, {"atoms": "Zr6–O14", "group": "OH", "length_ang": 2.118, "bond_order": 0.56, "charge": -0.86, "hydrogen_bonds_accepted": 2, "angle_from_the_leaving_atom": 80}]}], "net_reaction": {"about": "That bond's reaction with the neutral reagent, between separate molecules in the continuum with no explicit water, each at 1 mol/L but for water, which is pure. Against eight measured equilibria, ωB97M-V's net reactions are 28 kJ/mol (109%) too favourable for the four in which HF replaces a borate's OH, and 6 (47%) off on average for the rest.", "smiles": "OO + [OH][Zr]([OH])([OH])[O][Zr]([OH])([OH])[F] >> O[O][Zr]([OH])([OH])[F] + [OH][Zr]([OH])([OH])[OH]", "free_energy_at_25_C_kJ_per_mol": {"ωB97M-V": 5.1, "PBE0-D3(BJ)": 9.3, "r²SCAN-D4": 1.4, "LC-ωPBE-D3(BJ)": 8.7, "CCSD(T)": 9.0, "ωB97M-V in C-PCM": 0.1}, "energy_without_thermal_terms_by_ωB97M-V_kJ_per_mol": 17.1}, "other_saddles_or_held_points": {"about": "These are the structures' own B3LYP-D4 energies, with no thermal terms, above the reactants' complex. None is on the paths above.", "list": [{"between": ["intermediate 5", "an intermediate with the bond whole, and a new group other than water on the metal"], "is_a_saddle": true, "energy_kJ_per_mol": 4.1, "changing_bonds_ang": ["O–H 1.28", "O–H 1.14"]}, {"between": ["intermediate 4", "intermediate 2"], "is_a_saddle": true, "energy_kJ_per_mol": 20.5, "changing_bonds_ang": ["O–H 1.12", "O–H 1.06", "O–H 1.33", "O–H 1.46"]}, {"between": ["the products' complex", "an intermediate with the bond whole, and a new group other than water on the metal"], "is_a_saddle": true, "energy_kJ_per_mol": 24.9, "changing_bonds_ang": ["O–Zr 3.13"]}, {"between": ["intermediate 5", "an intermediate with the bond whole, and a new group other than water on the metal"], "is_a_saddle": true, "energy_kJ_per_mol": 31.3, "changing_bonds_ang": ["O–H 1.25", "O–H 1.18"]}, {"between": ["intermediate 4", "an intermediate with the bond whole, and a new group other than water on the metal"], "is_a_saddle": true, "energy_kJ_per_mol": 32.4, "changing_bonds_ang": ["O–H 1.26", "O–H 1.17"]}, {"between": ["the products' complex", "intermediate 5"], "is_a_saddle": true, "energy_kJ_per_mol": 54.6, "changing_bonds_ang": ["O–Zr 3.45"]}]}, "starts_in_the_search": 7543, "series": ["M(OH)₂F–OM(OH)₃, in which what changes is the element M", "Zr(OH)₂F–OZr(OH)₃ with each etchant"], "structures_ang": {"the separate cluster": ["O -1.577 0.491 2.424", "Zr -0.079 -0.355 1.436", "O 1.293 -1.060 2.689", "O -0.789 -1.814 0.250", "O 0.765 0.871 0.144", "Zr 0.902 0.878 -1.814", "O 0.006 -0.820 -2.263", "O -0.091 2.435 -2.547", "F 2.786 0.893 -2.419", "H -2.021 1.339 2.286", "H 1.178 -1.273 3.626", "H -0.999 -2.724 0.506", "H -0.352 -1.340 -1.506", "H -1.022 2.478 -2.811"], "the reactants' complex": ["O 0.675 3.207 1.104", "Zr -0.127 1.378 1.119", "O -2.013 1.777 0.425", "O -0.601 1.210 3.046", "O -0.241 -0.767 0.770", "Zr 0.688 -2.220 -0.553", "O -0.449 -3.703 0.099", "O 2.042 0.699 1.380", "F 1.745 -3.238 -1.914", "O -2.830 0.844 -1.902", "O -2.767 -0.582 -1.682", "O 2.396 -1.697 0.426", "O -0.149 -1.074 -2.057", "O 0.424 1.342 -1.136", "H 1.552 3.563 0.915", "H -2.753 1.868 1.044", "H -0.542 1.830 3.785", "H -0.324 -4.239 0.897", "H 3.273 -1.915 0.075", "H -2.544 1.217 -1.013", "H -1.807 -0.791 -1.853", "H 2.747 1.308 1.113", "H 2.283 -0.216 1.026", "H 0.072 -1.260 -2.982", "H 0.119 2.080 -1.685", "H 0.186 0.497 -1.616", "H -1.054 -1.120 1.166"], "saddle 1": ["O 0.224 3.093 1.740", "Zr 0.239 0.821 1.127", "O 0.083 1.785 -0.712", "O -2.113 0.885 0.929", "O 0.012 -1.056 0.553", "Zr 0.391 -2.285 -0.941", "O 1.040 -4.026 -0.245", "O 2.294 0.652 0.980", "F 0.861 -2.276 -2.895", "O -1.126 0.105 -2.288", "O -2.381 -0.163 -1.617", "O 2.413 -1.204 -0.872", "O -1.608 -2.650 -1.258", "O -0.053 0.688 3.121", "H 0.453 3.821 1.141", "H -0.332 2.651 -0.826", "H -2.537 1.753 1.020", "H 1.053 -4.301 0.684", "H 2.495 -0.451 -0.203", "H -0.675 0.779 -1.677", "H -2.272 -1.148 -1.439", "H 2.873 1.422 0.890", "H 2.899 -0.954 -1.671", "H -1.903 -3.245 -1.963", "H -0.383 1.330 3.763", "H 0.386 3.407 2.644", "H -2.333 0.567 0.015"], "intermediate 1": ["O -1.372 0.622 1.279", "Zr 0.871 1.365 1.229", "O 0.273 1.993 -0.684", "O -0.193 3.410 1.767", "O 1.342 -0.465 0.590", "Zr 0.684 -1.826 -0.653", "O 0.914 -3.516 0.380", "O 2.697 2.233 1.211", "F 2.270 -1.926 -1.890", "O 0.034 -0.056 -2.122", "O -1.367 -0.080 -2.461", "O -0.264 -3.052 -2.453", "O -1.371 -1.498 -0.285", "O 0.771 1.146 3.233", "H -1.690 0.395 2.165", "H -0.414 2.647 -0.871", "H -1.984 -2.228 -0.121", "H 0.645 -4.421 0.167", "H -1.021 -2.612 -2.876", "H 0.132 0.836 -1.577", "H -1.714 -0.605 -1.683", "H 3.194 2.460 0.412", "H 0.334 -3.298 -3.178", "H -1.473 -0.213 0.725", "H -0.596 3.489 2.647", "H 0.119 1.388 3.903", "H -0.822 3.810 1.146"], "saddle 2": ["O -0.661 1.372 3.048", "Zr -0.034 1.046 1.172", "O -0.027 1.378 -0.981", "O -2.289 0.913 0.550", "O 0.066 -0.895 1.010", "Zr 0.577 -2.263 -0.395", "O -1.259 -3.173 -0.487", "O 2.016 1.194 1.236", "F 1.412 -3.618 0.815", "O -0.581 -0.806 -1.835", "O -2.008 -0.868 -1.557", "O 1.475 -2.886 -2.099", "O 2.449 -0.904 -0.353", "O -0.270 3.393 0.991", "H -1.211 2.061 3.445", "H -0.582 2.067 -1.374", "H -2.344 0.276 -0.208", "H -1.428 -3.957 -1.030", "H 2.446 -0.065 0.194", "H -0.304 0.324 -1.481", "H -2.894 0.580 1.232", "H 2.505 2.024 1.144", "H 1.948 -2.440 -2.814", "H -2.060 -1.782 -1.158", "H 3.084 -0.803 -1.076", "H 0.112 3.876 0.240", "H -0.140 3.954 1.772"], "intermediate 2": ["O 2.082 0.520 -0.224", "Zr 1.243 -1.433 -0.244", "O 0.885 -3.327 -0.855", "O 2.338 -1.968 1.374", "O -0.488 -0.913 0.581", "Zr -1.581 0.733 0.675", "O -2.794 2.753 0.901", "O -1.755 0.897 -1.408", "F -3.458 -0.018 0.726", "O 0.177 2.090 0.264", "O -0.144 1.885 1.678", "O 0.243 -0.599 -2.187", "O -2.018 0.406 2.947", "O 3.037 -1.683 -1.778", "H 2.940 0.716 0.176", "H 0.808 -0.127 -2.817", "H 2.707 -1.354 2.024", "H -3.571 2.896 0.336", "H -2.569 0.539 -1.791", "H -0.536 0.016 -1.974", "H 1.023 1.494 0.089", "H -1.276 0.340 3.570", "H -2.300 3.589 0.890", "H -2.644 -0.295 3.191", "H 1.301 -3.946 -1.469", "H 2.952 -2.333 -2.494", "H 3.398 -0.879 -2.184"], "saddle 3": ["O 2.010 0.572 -0.239", "Zr 1.218 -1.473 -0.254", "O 0.883 -3.368 -0.828", "O 2.370 -1.902 1.348", "O -0.491 -0.935 0.579", "Zr -1.552 0.748 0.680", "O -2.752 2.778 0.911", "O -1.718 0.899 -1.417", "F -3.459 0.043 0.679", "O 0.170 2.052 0.280", "O -0.114 1.856 1.708", "O 0.234 -0.629 -2.179", "O -2.035 0.379 2.936", "O 3.018 -1.645 -1.784", "H 2.810 0.771 0.268", "H 0.800 -0.183 -2.827", "H 2.718 -1.276 1.998", "H -3.524 2.929 0.343", "H -2.538 0.535 -1.783", "H -0.537 0.006 -1.967", "H 1.116 1.370 0.045", "H -1.304 0.307 3.570", "H -2.245 3.606 0.897", "H -2.661 -0.328 3.158", "H 1.278 -4.010 -1.431", "H 2.942 -2.278 -2.516", "H 3.363 -0.825 -2.172"], "intermediate 3": ["O 2.080 0.499 0.851", "Zr 1.110 -1.614 0.424", "O 0.373 -3.497 0.249", "O 2.927 -2.100 -0.329", "O 0.215 -0.703 -1.099", "Zr -0.676 1.015 -1.473", "O -2.129 2.876 -1.513", "O -2.740 0.023 -1.939", "F -0.740 0.932 -3.504", "O 0.943 2.252 -1.740", "O 0.531 2.253 -0.314", "O -1.734 0.752 0.548", "O 2.258 -2.039 2.451", "O -0.317 -0.986 1.819", "H 2.217 0.728 1.783", "H -0.526 -3.745 0.506", "H 3.829 -2.007 0.003", "H -3.469 0.087 -1.302", "H -1.711 3.753 -1.517", "H -1.213 0.095 1.135", "H -0.181 -0.810 2.759", "H 3.228 -2.030 2.431", "H -1.840 1.564 1.067", "H 1.520 1.241 0.452", "H 2.001 -1.571 3.261", "H -3.128 0.123 -2.823", "H -2.829 2.910 -2.185"], "saddle 4": ["O 1.980 0.810 0.499", "Zr 0.867 -1.203 0.908", "O -0.080 -2.958 1.068", "O 2.695 -1.823 1.395", "O -0.695 -0.245 -0.201", "Zr -1.369 1.699 -0.240", "O -1.966 1.105 -2.328", "O -1.628 1.340 1.963", "F -3.118 2.641 -0.122", "O 0.030 2.830 -1.162", "O 0.237 2.831 0.309", "O 1.480 -1.619 -1.285", "O -0.778 -1.124 -2.480", "O 0.196 -0.341 2.655", "H 2.769 0.992 1.032", "H -1.024 -3.138 0.960", "H 3.611 -1.624 1.162", "H -1.796 1.732 -3.049", "H -1.668 2.112 2.549", "H 0.689 -1.546 -1.912", "H 0.821 0.042 3.288", "H -0.801 -0.722 -1.198", "H 1.930 -2.457 -1.472", "H 1.431 1.644 0.492", "H -1.367 -1.885 -2.591", "H -0.919 0.707 2.338", "H -1.528 0.200 -2.578"], "intermediate 4": ["O 2.241 0.654 0.411", "Zr 1.468 -1.494 0.081", "O 0.615 -3.297 -0.089", "O 2.944 -1.952 1.376", "O -0.214 -0.357 -0.740", "Zr -1.196 1.521 -0.339", "O -1.910 1.276 -2.556", "O -1.167 1.111 1.718", "F -2.690 2.852 -0.232", "O 0.182 2.652 -1.352", "O 0.512 2.595 0.090", "O 2.415 -1.552 -1.682", "O -3.028 0.018 -0.242", "O 0.211 -1.056 1.943", "H 2.793 0.825 1.188", "H 0.076 -3.813 0.526", "H 3.364 -1.417 2.062", "H -2.523 0.550 -2.756", "H -0.361 -0.210 1.915", "H -1.227 1.249 -3.247", "H 0.677 -1.057 2.793", "H -0.483 -0.756 -1.583", "H 2.905 -0.894 -2.194", "H 1.626 1.448 0.302", "H -3.765 0.262 0.341", "H -0.670 1.737 2.265", "H -2.794 -0.894 -0.001"], "saddle 5": ["O 1.259 -1.365 0.420", "Zr -0.936 -1.472 -0.281", "O -0.350 -3.165 -1.198", "O -1.236 -0.235 1.366", "O -0.308 -0.090 -1.673", "Zr 0.865 2.578 -0.228", "O -0.639 2.248 1.397", "O 1.666 1.513 -2.066", "F -0.716 2.885 -1.415", "O 1.317 4.340 0.630", "O 2.155 4.095 -0.582", "O 1.915 1.105 0.771", "O -1.283 -3.051 1.422", "O -2.863 -1.454 -0.858", "H 1.576 -0.409 0.566", "H -0.022 -4.011 -0.866", "H -1.140 -0.525 2.284", "H -1.440 2.796 1.406", "H 2.568 1.158 -2.018", "H 2.075 1.237 1.718", "H -3.258 -1.984 -1.564", "H -1.322 -2.833 2.366", "H -1.005 0.387 -2.149", "H 1.919 -1.801 -0.139", "H -0.885 -3.933 1.359", "H 1.027 0.726 -2.071", "H -0.937 1.260 1.403"], "the products' complex": ["O -1.303 -0.589 1.297", "Zr -1.946 -1.475 -0.680", "O -1.970 -2.442 -2.435", "O -2.606 -2.973 0.478", "O 0.241 -2.003 -0.700", "Zr 2.098 1.244 0.467", "O 0.441 1.266 1.678", "O 2.446 3.275 1.559", "F 4.084 1.256 0.694", "O 1.475 0.965 -1.475", "O 1.620 2.406 -1.144", "O -3.671 -0.464 -0.862", "O 2.056 -0.849 0.662", "O -1.065 0.462 -1.439", "H -1.240 -1.182 2.060", "H -1.310 -3.039 -2.814", "H -2.713 -3.015 1.438", "H 0.058 2.073 2.050", "H -0.622 0.155 1.439", "H -0.069 0.662 -1.465", "H 3.177 3.836 1.253", "H 0.978 -1.541 -0.141", "H -3.827 0.390 -1.287", "H 1.682 3.866 1.665", "H 0.636 -2.236 -1.554", "H -1.529 1.300 -1.298", "H 2.880 -1.346 0.555"], "intermediate 5": ["O -0.497 0.295 1.735", "Zr 0.957 1.467 0.437", "O 2.525 2.095 -0.589", "O 2.221 -0.349 1.040", "O 0.217 0.081 -1.078", "Zr -1.702 -0.799 -1.600", "O -0.751 -1.792 -3.044", "O -1.537 -1.611 0.332", "F -3.425 -1.793 -1.832", "O -2.527 1.176 -0.861", "O -2.424 1.004 -2.321", "O 1.328 2.434 2.155", "O -0.568 2.679 -0.250", "O 0.951 -2.640 0.712", "H -0.950 -0.491 1.281", "H 3.444 1.884 -0.796", "H 1.780 -1.248 0.939", "H 0.148 -1.712 -3.391", "H 0.005 -2.362 0.592", "H -2.298 -2.064 0.722", "H -0.201 -0.001 2.608", "H 0.954 -0.337 -1.549", "H 0.892 2.397 3.016", "H -1.776 1.848 -0.625", "H -0.819 3.474 0.244", "H 3.099 -0.419 0.635", "H 0.955 -3.217 1.490"], "saddle 6": ["O -0.951 2.896 2.024", "Zr 0.050 1.923 0.626", "O -1.025 2.287 -1.074", "O -1.472 0.156 0.868", "O 1.200 0.426 -0.517", "Zr 0.954 -1.649 -0.939", "O 2.473 -2.906 -0.662", "O 1.561 3.209 0.429", "F 1.646 -1.241 -2.781", "O -1.209 -0.031 -2.349", "O -2.347 -0.628 -1.677", "O 1.018 0.629 2.257", "O -0.731 -2.678 -1.413", "O 0.516 -1.654 1.133", "H -1.574 2.789 2.754", "H -1.880 2.742 -1.055", "H -1.947 -0.072 0.037", "H 2.650 -3.315 0.198", "H 1.799 0.869 -1.138", "H -1.149 0.868 -1.900", "H -1.967 -1.543 -1.528", "H 2.312 3.216 -0.180", "H 0.644 0.704 3.149", "H -0.965 -3.502 -0.961", "H 0.431 -2.490 1.614", "H 0.932 -0.341 1.982", "H -0.969 -0.664 1.104"]}, "run_times": ["search by a learned potential (OrbMol-v2) plus a model of solvation (27 atoms): 877 s on 32 vCPUs (AMD EPYC).", "convergence of saddles, with the descents to their ends, by B3LYP-D4 in C-PCM water, in PySCF, 27 runs (27 atoms): 494 to 3,271 s each on 16 vCPUs (AMD EPYC, Intel Xeon).", "relaxation of the lowest candidates by B3LYP-D4 in C-PCM water, in PySCF, 19 runs (27 atoms): 289 to 1,199 s each on 16 vCPUs (AMD EPYC, Intel Xeon).", "search by a learned potential (OrbMol-v2) plus a model of solvation, 5 runs (13 to 27 atoms): 121 to 2,662 s each on 16 vCPUs (AMD EPYC).", "vibrations by B3LYP-D4 in C-PCM water, in PySCF, 16 runs (27 atoms): 753 to 1,373 s each on 32 vCPUs (AMD EPYC, Intel Xeon).", "def2-TZVPD single points in PySCF, in four functionals in SMD water, and in ωB97M-V also in C-PCM and a vacuum, 31 runs (27 atoms): 788 to 1,450 s each on 8 vCPUs (AMD EPYC, Intel Xeon).", "relaxation of the lowest candidates by B3LYP-D4 in C-PCM water, in PySCF (14 atoms): 318 s on 8 vCPUs (AMD EPYC).", "vibrations by B3LYP-D4 in C-PCM water, in PySCF (14 atoms): 201 s on 16 vCPUs (AMD EPYC).", "relaxation of the lowest candidates by B3LYP-D4 in C-PCM water, in PySCF, 4 runs (4 to 13 atoms): 19 to 198 s each on 4 vCPUs (AMD EPYC).", "vibrations by B3LYP-D4 in C-PCM water, in PySCF, 4 runs (4 to 13 atoms): 13 to 188 s each on 4 vCPUs (AMD EPYC, Intel Xeon).", "search by a learned potential (OrbMol-v2) plus a model of solvation, 3 runs (4 to 9 atoms): 60 to 228 s each on 4 vCPUs (AMD EPYC, Intel Xeon).", "def2-TZVPD single points in PySCF, in four functionals in SMD water, and in ωB97M-V also in C-PCM and a vacuum, 5 runs (4 to 14 atoms): 22 to 494 s each on 4 vCPUs (AMD EPYC, Intel Xeon)."]}